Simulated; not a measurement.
{"formula": "RbTeSe", "space_group": "C2", "property": "effective masses", "method": {"name": "r²SCAN+rVV10 without spin–orbit coupling or phonons, as the bare bands' conductivity masses, averaged over each edge's carriers at 300 K", "program": "The DFT code and BoltzTraP2 26.3.1", "known_error": "In our tests against HSE06 with spin–orbit coupling, r²SCAN's mean masses were 8% off for the electrons of 12 semiconductors and 13% off for the holes of nine, which were mostly too light."}, "notes": ["A carrier's mass is the harmonic mean over directions.", "The distance to the next band is the least at one k-point, among the states within 0.1 eV of the edge.", "Spin–orbit coupling on its heavy atoms can change the masses markedly.", "Coordinates of k are in the reciprocal axes of the conventional cell.", "The remaining notes are on the crystal's structure and ground state.", "Without spin–orbit coupling, a narrow gap in r²SCAN+rVV10 of a compound of Sb, Te, Hg or Tl can be too wide as well as too narrow."], "caution": "Some of these results are doubtful; see the notes after them.", "structure": {"cell": {"a": 8.397, "b": 7.547, "c": 7.651, "beta": 106.96}, "sites": [["Rb", "2a", 0, 0, 0], ["Rb", "2b", 0, 0.157, 0.5], ["Te", "4c", 0.0613, 0.5259, 0.1898], ["Se", "4c", 0.2131, 0.7881, 0.7191]], "relaxed_in": "r²SCAN+rVV10", "starting_structure": "a calculated one from the Alexandria database"}, "values": {"electron_mass_mₑ": 0.51, "electron_masses_by_direction_mₑ": {"along c": 0.26, "normal to the bc plane": 0.71, "along b": 1.6}, "electron_density_of_states_mass_mₑ": 0.78, "effective_density_of_conduction_states_at_300_K_per_cm3": 1.7e+19, "conduction_bottom_at": "zone-boundary point k = (1, 0, −0.5)", "distance_to_the_next_conduction_band_eV": 0.69, "hole_mass_mₑ": 2.3, "hole_masses_by_direction_mₑ": {"along a": 1.2, "along b": 2.3, "normal to the ab plane": 12}, "hole_density_of_states_mass_mₑ": 3.5, "effective_density_of_valence_states_at_300_K_per_cm3": 1.7e+20, "valence_top_at": "zone-boundary point k = (0, 0, 0.5)", "distance_to_the_next_valence_band_eV": 0.15}, "ground_state": {"method": "r²SCAN+rVV10", "program": "dft", "energy_above_hull_meV_per_atom": 73, "magnetic_order": "none"}, "notes_on_the_results": {"notes": ["HSE06 puts the valence top at zone-boundary point k = (1, 0, −0.5), so the holes' masses may differ from these.", "The remaining notes are on the crystal's structure and ground state.", "The crystal's relaxation began in space group P1 with 6 atoms in the primitive cell, and ended within 0.03 Å of the higher symmetry of space group C2."]}, "run_times": {"this_property": ["r²SCAN+rVV10 single point with band energies, 5 runs (6 atoms, 120 k-points): from 13 s (bands at 122 k-points) to 25 s (bands at 320 k-points) on 16 vCPUs (Intel Xeon), summing to 89 s.", "BoltzTraP2, band interpolation and Boltzmann transport (6 atoms, 3 bands, 631 irreducible k-points): 10 s on 4 vCPUs (AMD EPYC).", "Together these used 24 vCPU-minutes."]}}